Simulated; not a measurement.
{"formula": "Cs3NaTc2O8", "space_group": "C2/m", "property": "magnetic ground state among collinear orders", "method": {"name": "r²SCAN", "program": "dft", "known_error": "On insulators without a U in our tests, it told rightly whether a magnet has a net moment or is an antiferromagnet in 124 of 135, missed measured ordered moments by 0.4 μB on average, and gave an order to 9 of 22 that really have none. Its competing phases and elements may have used any of our builds. Put on one zero, their energies agreed within 0.13 meV per atom in nine of ten, but about one magnetic run in fifty ended in another state."}, "notes": ["The moments are spins alone, and a site's is that within a sphere whose radius is about 0.4 of its atom's shortest bond. That holds only a third to three quarters of a 4d or 5d ion's spin.", "A label such as O2 counts that element's sites, in the structure's order."], "caution": "Some of these results are doubtful; see the notes after them.", "values": {"magnetic_order": "antiferromagnetic", "kind_of_order_is_decided_in_this_method": true, "net_moment_μB_per_formula_unit": 0.0, "site_moments_μB": {"Tc": [0.4, -0.4], "O2": [0.05, -0.05], "O3": [0.08, -0.08], "O1": [0.05, -0.05]}, "list_of_orders_from_another_structure_or_filling": [{"order": "the ground state's order (spins opposed in all of the Tc–Tc pairs at 5.25 Å, all at 5.38 Å and all at 5.66 Å)", "energy_meV_per_magnetic_atom": -1.2}, {"order": "spins opposed in all of the Tc–Tc pairs at 5.25 Å, all at 5.38 Å and none at 5.66 Å", "energy_meV_per_magnetic_atom": -1.0}, {"order": "spins opposed in none of the Tc–Tc pairs at 5.25 Å, all at 5.38 Å and all at 5.66 Å", "energy_meV_per_magnetic_atom": -0.6}, {"order": "spins opposed in none of the Tc–Tc pairs at 5.25 Å, none at 5.38 Å and all at 5.66 Å", "energy_meV_per_magnetic_atom": -0.2}, {"order": "parallel spins", "energy_meV_per_magnetic_atom": 0}]}, "structure": {"cell": {"a": 10.917, "b": 6.284, "c": 8.249, "beta": 91.29}, "sites": [["Cs", "2a", 0, 0, 0], ["Cs", "4i", 0.3369, 0, 0.6675], ["Na", "2c", 0, 0, 0.5], ["Tc", "4i", 0.332, 0, 0.2334], ["O", "4i", 0.1833, 0, 0.3162], ["O", "4i", 0.3434, 0, 0.0227], ["O", "8j", 0.0961, 0.2646, 0.6912]], "relaxed_in": "r²SCAN", "starting_structure": "a calculated one from the Alexandria database"}, "ground_state": {"method": "r²SCAN", "program": "dft", "energy_above_hull_meV_per_atom": 14}, "notes_on_the_results": {"notes": ["By their coarse meshes of k-points, the list's energies can be several meV off.", "The runs in the list of orders had another structure, spin state or filling of the orbitals than the ground state, so their energies don't measure the coupling of its spins.", "The crystal's relaxation began in space group P-3m1 with 14 atoms in the primitive cell, and didn't keep that symmetry.", "Spins are opposed in all of the Tc–Tc pairs at 5.25 Å and in all at 5.38 Å. The spins form alternating (001) layers, 3.9 to 4.4 Å apart.", "This is the lowest state found from 17 collinear starts. The list's distances and energies, per Tc, are from rougher runs with fewer k-points, on one structure close to the final one. With the two compared states relaxed and with the full k-points, this state lies 1.2 meV per Tc below parallel spins. The list leaves out further states, from +2.2 up.", "The starting structure's symmetry leaves electrons in a partly filled degenerate level, so strains that split it were tried too, and led to this state.", "Parallel spins gain 68 meV per Tc on leaving the crystal's symmetry, under which the electrons share a degenerate level's orbitals equally. That comes from filling some of those orbitals rather than others, together with the distortion, and mostly from the filling if the atoms hardly move. The comparison of the orders allows for it.", "Without a U, the gap in r²SCAN of a compound with moments on an open d shell can be several times too narrow."]}}